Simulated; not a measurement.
{"formula": "Nb2Be17", "space_group": "R-3m", "property": "Seebeck coefficient against doping and temperature", "of": {"carriers": "holes"}, "method": {"name": "Boltzmann equation at a constant relaxation time, on r²SCAN's bands with spin–orbit coupling", "program": "The DFT code and BoltzTraP2 26.3.1", "known_error": "In our tests on six undoped semimetals at 300 K, it had the wrong sign in four, and missed the measured coefficients by 9 to 177 μV/K. In later tests with the DFT code on ScAs and WSi₂, whose bands overlap by over 1 eV, it had the right signs, and missed their small coefficients by up to 7 μV/K. Our only test on a doped crystal whose bands overlap by over 0.1 eV in r²SCAN was Cu₃SbSe₄, which is really a semiconductor, and there it missed measured coefficients by up to 340 μV/K."}, "notes": ["Each mass is that of one parabolic band with as many holes and the same conductivity or Seebeck coefficient. Those are of the holes alone, and count the undoped crystal's own among them.", "The values without an axis are for grains of all orientations side by side.", "While one sign of carrier conducts, the coefficient depends on how the relaxation time changes with energy, and not on its length. The second set of values has scattering in proportion to the density of states, which in doped crystals missed measurements by more, nearly always falling short, and sometimes had the wrong sign. Among undoped semimetals it had the measured sign in CoSi, NbP, NbAs, TaAs and ScAs, but on r²SCAN's bands not in Fe₂VAl.", "Doping only moves the Fermi level in the static crystal's bands, which is crude at 10²¹ per cm³. Phonon drag and polarons are left out, and whether the crystal can be so doped or so heated isn't calculated."], "caution": "Some of these results are doubtful; see the notes after them.", "structure": {"cell": {"a": 7.368, "c": 10.727}, "sites": [["Nb", "6c", 0, 0, 0.34], ["Be", "6c", 0, 0, 0.0989], ["Be", "9d", 0.5, 0, 0.5], ["Be", "18f", 0.2943, 0, 0], ["Be", "18h", 0.1641, 0.8359, 0.489]], "relaxed_in": "r²SCAN", "starting_structure": "a calculated one from the Materials Project"}, "values": {"net_doping_per_cm3": [1e+18, 1e+19, 1e+20, 1e+21], "seebeck_coefficient_microvolt_per_K": {"300 K": [4, 4, 4, 1], "600 K": [8, 8, 8, 3], "900 K": [11, 11, 10, 6]}, "seebeck_coefficient_with_scattering_by_density_of_states_microvolt_per_K": {"300 K": [-2, -2, -2, -7], "600 K": [-5, -5, -5, -8], "900 K": [-5, -5, -5, -6]}, "seebeck_coefficient_by_axis_microvolt_per_K": {"a": {"300 K": [5, 5, 5, 2], "600 K": [10, 10, 9, 4], "900 K": [14, 13, 13, 8]}, "c": {"300 K": [3, 3, 3, 1], "600 K": [5, 5, 5, 2], "900 K": [6, 6, 6, 3]}}, "conductivity_over_relaxation_time_1e18_per_ohm_m_s": {"300 K": [390, 390, 400, 400], "600 K": [380, 380, 380, 390], "900 K": [370, 370, 370, 380]}, "conductivity_over_relaxation_time_by_axis_1e18_per_ohm_m_s": {"a": {"300 K": [380, 380, 380, 390], "600 K": [370, 370, 370, 370], "900 K": [350, 350, 350, 360]}, "c": {"300 K": [430, 430, 430, 430], "600 K": [420, 420, 420, 420], "900 K": [410, 410, 410, 420]}}, "undoped_seebeck_coefficient_microvolt_per_K": {"300 K": 4, "600 K": 8, "900 K": 11}, "undoped_seebeck_coefficient_with_scattering_by_density_of_states_microvolt_per_K": {"300 K": -2, "600 K": -5, "900 K": -5}, "undoped_seebeck_coefficient_by_axis_microvolt_per_K": {"a": {"300 K": 5, "600 K": 10, "900 K": 14}, "c": {"300 K": 3, "600 K": 5, "900 K": 6}}, "undoped_conductivity_over_relaxation_time_1e18_per_ohm_m_s": {"300 K": 390, "600 K": 380, "900 K": 370}, "undoped_conductivity_over_relaxation_time_by_axis_1e18_per_ohm_m_s": {"a": {"300 K": 380, "600 K": 370, "900 K": 350}, "c": {"300 K": 430, "600 K": 420, "900 K": 410}}, "undoped_carriers_of_each_sign_per_cm3": {"300 K": 3.5e+21, "600 K": 3.5e+21, "900 K": 3.5e+21}, "fermi_level_below_the_valence_band_top_eV": {"300 K": [1.3, 1.3, 1.31, 1.35], "600 K": [1.3, 1.3, 1.3, 1.34], "900 K": [1.29, 1.29, 1.3, 1.34]}, "conductivity_mass_in_electron_masses": {"300 K": [0.43, 0.43, 0.43, 0.44], "600 K": [0.44, 0.44, 0.44, 0.45], "900 K": [0.46, 0.46, 0.46, 0.47]}, "seebeck_mass_in_electron_masses": {"300 K": [1.2, 1.2, 1.2, 1.1], "600 K": [1.2, 1.2, 1.2, 1.1], "900 K": [1.2, 1.2, 1.1, 1.1]}, "highest_power_factor_over_relaxation_time_1e10_W_per_m_K2_s": {"300 K": 0.74, "600 K": 2.5, "900 K": 4.4}, "doping_at_that_power_factor_per_cm3": {"300 K": 1e+17, "600 K": 1e+17, "900 K": 1e+17}, "seebeck_coefficient_at_that_power_factor_microvolt_per_K": {"300 K": 4, "600 K": 8, "900 K": 11}, "overlap_of_these_bands_eV": 1.6}, "ground_state": {"method": "r²SCAN", "program": "dft", "energy_above_hull_meV_per_atom": 0, "magnetic_order": "none"}, "notes_on_the_results": {"notes": ["The undoped crystal's own electrons and holes change the coefficient by 10 μV/K or more up to 10²¹ per cm³ at 300 K, up to 10²¹ at 600 K and up to 10²¹ at 900 K, and the second set's often at heavier doping and lower temperature too. Those values hang on the overlap, and on giving electrons and holes the same relaxation time.", "The bands have an overlap of 1.60 eV, against an overlap of 1.61 eV without spin–orbit coupling. A narrow gap or an overlap can change much with the method, and these results with it.", "Within 0.3 eV of their top, the valence bands have maxima at the zone-boundary point k = (0, 0, 1.5) (one valley). Here k is in the reciprocal axes of the conventional cell. Valleys with a barrier of under 15 meV between them count as one.", "BoltzTraP2 interpolated the bands from 738 k-points that symmetry leaves distinct, and misses further points in and around the overlap by about 11 meV.", "If the real crystal has a gap, even HSE06 may leave it too narrow or closed, since the structure was relaxed without one, which can move the bonds that set it.", "The undoped values hang on the overlap, and the coefficient above all on the assumption that electrons and holes have the same relaxation time. At 300, 600 and 900 K the two sets disagree even in its sign, so the bands alone don't settle it.", "The highest power factor is sought among the dopings of 10¹⁷ to 10²¹ per cm³ that give the coefficient the carriers' own sign, and leave the Fermi level within 0.5 eV of the overlap. At 300, 600 and 900 K it is still rising at one of those limits. At 300, 600 and 900 K its coefficient is under 100 μV/K in size, so the carriers' own conduction of heat would leave a poor thermoelectric."]}, "run_times": {"this_property": ["r²SCAN+SOC single point with band energies, 4 runs (19 atoms, 400 k-points): from 16 s (bands at 35 k-points) to 71 s (bands at 261 k-points) on 16 vCPUs (Intel Xeon), summing to 2.8 min.", "BoltzTraP2, band interpolation and Boltzmann transport (19 atoms, 10 bands, 738 irreducible k-points): 31 s on 4 vCPUs (AMD EPYC).", "BoltzTraP2, band interpolation and search for valleys (19 atoms, 10 bands, 738 irreducible k-points): 22 s on 4 vCPUs (AMD EPYC).", "Together these used 48 vCPU-minutes."]}}